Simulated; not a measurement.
{"formula": "La6Ag2Al", "space_group": "Immm", "property": "plasma frequency and Fermi velocity", "method": {"name": "r²SCAN", "program": "The DFT code and BoltzTraP2 26.3.1", "known_error": "In our tests on 28 metals, its plasma frequencies missed the measured ones by 13% in the median and were mostly too high, most of all in the magnets Fe and FeSn, at 1.7 and 2.6 times the measured."}, "notes": ["BoltzTraP2 interpolated the bands from 3187 irreducible k-points. The sums over the Fermi surface are at 300 K, without spin–orbit coupling. The plasma frequency is Drude's, unscreened. All electrons are taken to have one mean free path λ, which isn't calculated. Correlations that make electrons heavier are left out.", "These are the figures of the magnetic order that is given, and can change much with that order."], "caution": "The crystal's structure or ground state is in some doubt; see the notes after the results.", "structure": {"cell": {"a": 10.293, "b": 10.576, "c": 10.444}, "sites": [["La", "8l", 0, 0.3041, 0.2475], ["La", "8m", 0.2287, 0, 0.1728], ["La", "8n", 0.2678, 0.3227, 0], ["Ag", "4g", 0, 0.1374, 0], ["Ag", "4i", 0, 0, 0.3673], ["Al", "2b", 0, 0.5, 0.5], ["Al", "2d", 0.5, 0, 0.5]], "relaxed_in": "r²SCAN", "starting_structure": "a calculated one from the Alexandria database"}, "values": {"plasma_frequency_eV": 1.76, "rms_fermi_velocity_1e5_m_per_s": 1.74, "resistivity_times_mean_free_path_1e-16_ohm_m2": 30.1, "lowest_plasma_frequency_eV": 1.69, "highest_plasma_frequency_eV": 1.83, "resistivity_times_mean_free_path_along_best_axis_1e-16_ohm_m2": 28.7, "resistivity_times_mean_free_path_along_worst_axis_1e-16_ohm_m2": 31.7, "spin_polarisation_of_current_percent": -5}, "ground_state": {"method": "r²SCAN", "program": "dft", "energy_above_hull_meV_per_atom": 54, "magnetic_order": "ferromagnetic", "kind_of_order_is_decided_in_this_method": false}, "notes_on_the_results": {"notes": ["The plasma frequency is 1.83 eV along c, 1.76 along a and 1.69 along b, with a root mean square of 1.76.", "The resistivity times λ is 28.7 × 10⁻¹⁶ Ω m² along c, 30.2 along a and 31.7 along b, with a harmonic mean of 30.1.", "The mean plasma frequency is 1.22 eV for the majority spin and 1.28 eV for the minority spin, which add in squares. In these sums the two spins have 0.63 and 0.62 states per eV and atom, with root-mean-square velocities of 1.69 and 1.79 × 10⁵ m/s. With one relaxation time, the current's spin polarisation is 5%, in favour of the minority spin.", "The remaining notes are on the crystal's structure and ground state.", "The magnetic order is undecided, since the lowest states are too close to rank with confidence. DFT often gives a metal weak moments that the real one lacks, so this one's may not be real."]}, "run_times": {"this_property": ["r²SCAN single point with band energies, 16 runs (18 atoms, 192 k-points, spin-polarised): from 2.7 min (bands at 89 k-points) to 12 min (bands at 637 k-points) on 16 vCPUs (Intel Xeon), summing to 1.9 h.", "BoltzTraP2, band interpolation and Boltzmann transport, 5 runs (18 atoms): from 5 s (27 bands, 27 irreducible k-points) to 12 s (28 bands, 1,166 irreducible k-points) on 4 vCPUs (AMD EPYC), summing to 35 s.", "BoltzTraP2, band interpolation and Boltzmann transport (18 atoms, 28 bands, 3,187 irreducible k-points): 47 s on 32 vCPUs (AMD EPYC).", "Together these used 32 vCPU-hours."]}}